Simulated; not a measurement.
{"formula": "Sc3CuZn", "space_group": "Cmcm", "property": "magnetic moments under pressure", "method": {"name": "r²SCAN, from cells of slightly less and more volume with the shape and atoms relaxed, at 0 K", "program": "dft", "known_error": "In our tests of r²SCAN on three strongly magnetic metals, the net moment's fall with pressure was within 12% of the measured one in two of them, but three times too small in YFe₂, and in 29 crystals whose d ln m/d ln V was 1 or more, another meta-GGA found no magnetic order in half, and typically differed by a factor of two in the rest."}, "notes": ["The remaining notes are on the crystal's structure and ground state.", "r²SCAN can give a metal moments that are too large, or that the real one lacks, and can choose the wrong order."], "structure": {"cell": {"a": 4.683, "b": 17.528, "c": 4.68}, "sites": [["Sc", "4c", 0, 0.0639, 0.25], ["Sc", "4c", 0, 0.2497, 0.25], ["Sc", "4c", 0, 0.4351, 0.25], ["Cu", "4c", 0, 0.6561, 0.25], ["Zn", "4c", 0, 0.845, 0.25]], "relaxed_in": "r²SCAN", "starting_structure": "a calculated one from the Alexandria database"}, "values": {"log_moment_slope_with_log_volume": -0.29, "hydrostatic_bulk_modulus_GPa": 77.5}, "ground_state": {"method": "r²SCAN", "program": "dft", "energy_above_hull_meV_per_atom": 43, "magnetic_order": "antiferromagnetic"}, "notes_on_the_results": {"notes": ["With 2% less and more volume (steps of 0.02 in ln V), and the shape and atoms relaxed, in the same magnetic order, the pressure changes by +1.61 and −1.49 GPa, which is a bulk modulus of 77.5 GPa. Each 1% of volume changes a by 0.32%, b by 0.35% and c by 0.32%.", "The integral of the spin density's size, which is 0.31 μB per atom, changes by +0.54% when squeezed and by −0.62% when stretched, so d ln m/d ln V is −0.29."]}, "run_times": {"this_property": ["r²SCAN relaxation in a fixed cell, 8 runs (20 atoms, 256 k-points, spin-polarised): from 47 s (2 steps) to 2.1 min (3 steps) on 16 vCPUs, summing to 10 min."]}}